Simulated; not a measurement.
{"formula": "C4H4N2OS", "space_group": "P2_1/c", "property": "Bader charges", "method": {"name": "r²SCAN+rVV10, with Bader's analysis of the density", "program": "our DFT code", "known_error": "In our tests on over 100 crystals, our DFT code's and VASP's mean charges of an element differed by 0.01 e in the median, and by about 0.3 e at most, in perchlorates, where our DFT code's match a calculation with all the electrons."}, "notes": ["Sites are numbered by element in the order of the structure's list, and are given only where an element's atoms differ by 0.05 e or more.", "A Bader charge is not an oxidation state: in a salt it's usually smaller, and in an alloy it also counts how the atoms share the space.", "Our own script averages the atoms' charges, and gives any maximum of the density on a bond between two like atoms of a non-metal or metalloid to those atoms.", "The remaining notes are on the crystal's structure and ground state.", "In a crystal of molecules, the gap in r²SCAN+rVV10 was typically 35 to 45% narrower than by G₀W₀ in our tests."], "caution": "The crystal's structure or ground state is in some doubt; see the notes after the results.", "values": {"mean_charges_e": {"C": 0.67, "H": 0.33, "O": -1.25, "N": -1.34, "S": -0.04}, "charges_of_unlike_sites_e": {"C1": 2.0, "C2": 0.46, "C3": 0.05, "C4": 0.16, "H1": 0.13, "H2": 0.54, "H3": 0.5, "H4": 0.14}, "mean_basin_volumes_Å3": {"C": 8.2, "H": 4.3, "O": 17.4, "N": 13.3, "S": 32.0}}, "structure": {"cell": {"a": 4.47, "b": 12.323, "c": 9.186, "beta": 88.85}, "sites": [["C", "4e", 0.0645, 0.1589, 0.467], ["C", "4e", 0.0813, 0.6753, 0.6453], ["C", "4e", 0.2755, 0.7268, 0.7342], ["C", "4e", 0.3007, 0.6587, 0.2263], ["H", "4e", 0.046, 0.5884, 0.6475], ["H", "4e", 0.1644, 0.5267, 0.1039], ["H", "4e", 0.2328, 0.1907, 0.0174], ["H", "4e", 0.4087, 0.6815, 0.8102], ["O", "4e", 0.2175, 0.1089, 0.5546], ["N", "4e", 0.0865, 0.2311, 0.9503], ["N", "4e", 0.1392, 0.6093, 0.1198], ["S", "4e", 0.5027, 0.5808, 0.3381]], "relaxed_in": "r²SCAN+rVV10", "starting_structure": "a measured one from the Crystallography Open Database"}, "ground_state": {"method": "r²SCAN+rVV10", "program": "our DFT code", "energy_above_hull_meV_per_atom": 133, "magnetic_order": "none"}, "notes_on_the_results": {"notes": ["The remaining notes are on the crystal's structure and ground state.", "Its cell's c ends 7% shorter than in the measured structure from which it began. The calculation leaves out thermal and zero-point expansion."]}, "run_times": {"this_property": ["Our DFT code, r²SCAN+rVV10 single point with Bader charges (48 atoms, 72 k-points): 17 s on 16 vCPUs (AMD EPYC)."]}}